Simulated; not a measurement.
{"formula": "Cs3Tl2Cl9", "space_group": "R-3c", "property": "Raman spectrum", "method": {"name": "harmonic modes at Γ, from force constants by displacements in r²SCAN+rVV10, and Born charges and Raman tensors by perturbation theory in r²SCAN, with Placzek's formula for a powder's areas at 532 nm and 300 K, off resonance", "program": "The DFT code, with our own scripts for the modes, their symmetries and their areas", "known_error": "In our tests on 40 insulators, half of 110 measured Raman lines were met within 1.4%, and nine in ten within 7%; the line of largest area was the one that is measured strongest in 8 of 10 crystals (whose spectra we took from memory), and no efficiency was set against a measured one."}, "notes": ["Strongest means of largest area. Widths aren't calculated, and a narrow line may stand taller.", "Only a few kinds of bond are examined in naming a mode's motion, so it may also stretch others.", "The vibrations are calculated without spin–orbit coupling, which can shift them with such heavy atoms.", "The remaining notes are on the crystal's structure and ground state.", "The gap of a halide in r²SCAN+rVV10 is typically 25 to 35% too narrow, by our tests."], "caution": "Some of these results are doubtful; see the notes after them.", "values": {"lines_allowed_by_symmetry": 20, "strongest_line_cm-1": 274, "strongest_line_percent_of_area": 50, "strongest_line_efficiency_1e-9_per_cm_per_sr": 990, "total_efficiency_1e-9_per_cm_per_sr": 2000, "lines": [{"frequency_cm-1": 38, "symmetry": "Eg", "area_percent_of_strongest": null, "kinetic_energy_and_motion": "Cs 44%, Tl 40%, Cl 17%"}, {"frequency_cm-1": 42, "symmetry": "Eg", "area_percent_of_strongest": null, "kinetic_energy_and_motion": "Cs 49%, Tl 35%, Cl 15%"}, {"frequency_cm-1": 46, "symmetry": "A1g", "area_percent_of_strongest": null, "kinetic_energy_and_motion": "Cs 92%"}, {"frequency_cm-1": 49, "symmetry": "Eg", "area_percent_of_strongest": null, "kinetic_energy_and_motion": "Cs 44%, Tl 44%"}, {"frequency_cm-1": 50, "symmetry": "Eg", "area_percent_of_strongest": "<1", "kinetic_energy_and_motion": "Cs 91%"}, {"frequency_cm-1": 62, "symmetry": "Eg", "area_percent_of_strongest": 1, "kinetic_energy_and_motion": "Cs 48%, Tl 28%, Cl 25%"}, {"frequency_cm-1": 76, "symmetry": "Eg", "area_percent_of_strongest": 6, "kinetic_energy_and_motion": "Cl 91%"}, {"frequency_cm-1": 82, "symmetry": "Eg", "area_percent_of_strongest": 7, "kinetic_energy_and_motion": "Cl 92%; bends Tl₂Cl₉ groups"}, {"frequency_cm-1": 82, "symmetry": "A1g", "area_percent_of_strongest": 3, "kinetic_energy_and_motion": "Tl 72%, Cl 27%; bends Tl₂Cl₉ groups"}, {"frequency_cm-1": 92, "symmetry": "A1g", "area_percent_of_strongest": 2, "kinetic_energy_and_motion": "Cl 83%; bends Tl₂Cl₉ groups"}, {"frequency_cm-1": 97, "symmetry": "Eg", "area_percent_of_strongest": 6, "kinetic_energy_and_motion": "Cl 96%; bends Tl₂Cl₉ groups"}, {"frequency_cm-1": 111, "symmetry": "Eg", "area_percent_of_strongest": 23, "kinetic_energy_and_motion": "Cl 92%; bends Tl₂Cl₉ groups"}, {"frequency_cm-1": 131, "symmetry": "A1g", "area_percent_of_strongest": 14, "kinetic_energy_and_motion": "Cl 95%; bends Tl₂Cl₉ groups"}, {"frequency_cm-1": 139, "symmetry": "Eg", "area_percent_of_strongest": 3, "kinetic_energy_and_motion": "Cl 91%; bends Tl₂Cl₉ groups"}, {"frequency_cm-1": 152, "symmetry": "Eg", "area_percent_of_strongest": "<1", "kinetic_energy_and_motion": "Cl 96%"}, {"frequency_cm-1": 170, "symmetry": "Eg", "area_percent_of_strongest": 12, "kinetic_energy_and_motion": "Cl 98%; stretches Tl–Cl"}, {"frequency_cm-1": 223, "symmetry": "A1g", "area_percent_of_strongest": 13, "kinetic_energy_and_motion": "Cl 94%; stretches Tl–Cl symmetrically"}, {"frequency_cm-1": 249, "symmetry": "Eg", "area_percent_of_strongest": 3, "kinetic_energy_and_motion": "Cl 85%, Tl 15%; stretches Tl–Cl antisymmetrically"}, {"frequency_cm-1": 267, "symmetry": "Eg", "area_percent_of_strongest": 7, "kinetic_energy_and_motion": "Cl 86%; stretches Tl–Cl antisymmetrically"}, {"frequency_cm-1": 274, "symmetry": "A1g", "area_percent_of_strongest": 100, "kinetic_energy_and_motion": "Cl 96%; stretches Tl–Cl symmetrically"}], "optical_modes_by_where_symmetry_allows_them": {"Raman": "6A1g + 14Eg", "infrared": "7A2u + 13Eu", "neither Raman nor infrared": "6A1u + 8A2g"}, "mean_electronic_permittivity": 3.24}, "structure": {"cell": {"a": 12.75, "c": 18.102}, "sites": [["Cs", "18e", 0.3384, 0, 0.25], ["Tl", "12c", 0, 0, 0.1474], ["Cl", "18e", 0.8422, 0, 0.25], ["Cl", "36f", 0.0036, 0.1783, 0.4134]], "relaxed_in": "r²SCAN+rVV10", "starting_structure": "a measured one from the Crystallography Open Database"}, "ground_state": {"method": "r²SCAN+rVV10", "program": "dft", "energy_above_hull_meV_per_atom": 0, "magnetic_order": "none"}, "notes_on_the_results": {"notes": ["Its lines under 50 cm⁻¹ aren't counted among the strongest, in the shares or in the efficiencies. They lie close to the laser's own line, and their areas go nearly as the inverse square of an unsure frequency. As calculated, and in percent of the strongest line above 50 cm⁻¹, those areas are 2 at 38, 1 at 42, under 1 at 46 and under 1 at 49 cm⁻¹.", "In the vibration at 274 cm⁻¹, with the largest move of an atom taken as 0.1 Å, the first-order changes of length include +0.01 to +0.11 Å for Tl–Cl (2.51 to 2.74 Å long, and changing most at 2.51) and −0.09 to 0.00 Å for Cs–Cl (3.61 to 3.74 Å long, and changing most at 3.65).", "For the three strongest lines above 50 cm⁻¹, the sites with at least 15% of the kinetic energy are: Cl2 (91%) in the A1g line at 274 cm⁻¹; Cl2 (83%) in the Eg line at 111 cm⁻¹; Cl2 (95%) in the A1g line at 131 cm⁻¹. An element's sites are numbered in the structure's order.", "With a least direct gap of only 2.61 eV in r²SCAN+rVV10, the Raman strengths are rough, and in our test a gap of 1.2 eV gave ZnO the wrong strongest line. They grow fast as a gap narrows, so any error in the gap shows in them, and a laser of 2.33 eV that is near the real gap, or above it, gives other strengths, by resonance.", "A separate calculation of its harmonic spectrum, by frozen waves, found no imaginary mode at its own wavevectors."]}, "run_times": {"this_property": ["r²SCAN+rVV10 finite-difference Γ-point phonons with their ground state (28 atoms, 3×3×3 k-mesh): 4.2 min on 16 vCPUs (Intel Xeon).", "r²SCAN DFPT permittivity and Born charges with their ground state (28 atoms, 3×3×3 k-mesh, further k-points of its own for the field's response): 39 s on 16 vCPUs (AMD EPYC).", "r²SCAN DFPT Raman tensors and χ⁽²⁾ with their ground state (28 atoms, 3×3×3 k-mesh, further k-points of its own for the field's response): 4.2 min on 16 vCPUs (Intel Xeon).", "Together these used 2.4 vCPU-hours."]}}